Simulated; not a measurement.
{"material": "amorphous SiO₂/largely crystalline HfO₂ with an oxide layer of W", "family": "dipole layers between amorphous silica and largely crystalline hafnia", "design": {"dopant": "W", "codopant": null, "share": 50}, "added_cations_1e14_per_cm2": {"W": 7.26}, "method": "Learned potentials made this structure. NEP89 quenched the two films, and PET-MAD relaxed them, and then, with every mass set to 25 u, melted the middle of the stack at 5000 K, held it at 3200 K for 4.5 ps, cooled it to 1400 K in 9 ps and then to 100 K, and relaxed it. r²SCAN at 500 eV (PAW, Γ point, dipole correction) then relaxed it for up to 12 steps, towards 0.12 eV/Å. Atoms tagged 0 stayed where the potentials put them, and those tagged 2 moved as one body. The undoped stacks' and crystalline oxides' values were calculated beforehand in the DFT code, with the same PAW files. A threshold shift is the vacuum step of a blank, which is the same stack with a layer of HfO₂, less this stack's.", "check_against_measurements": "This method missed its check: for six elements, differences between mean shifts were 0.32 V off, where 0.25 was allowed and predicting no change gives 0.44. That supports a large change's direction, and not its size. The other quantities are unchecked. No measured shift was compared for W.", "limits": "There is no silicon channel, gate metal or fixed charge, and the layer was put at the interface by hand. The potentials have no explicit long-range electrostatics. PET-MAD's energies favour large dipoles more than r²SCAN's do, so it probably exaggerates differences between layers. The slab's free faces can set its gap. The melt's height is fixed by an assumed volume for each oxide, which the added thickness mostly repeats.", "note": "This is one small glass. Its step scatters from glass to glass by 0.6 to 1.2 V, depending on the layer, so only the mean of many is a prediction. A state's shares are as the DFT code divides it among the atoms, and another division would give other shares.", "zero_of_the_shifts": "The blank only adds HfO₂ to HfO₂, which should shift nothing, yet its vacuum step lies 0.26 ± 0.05 V from that of the stack with no layer, for an unknown cause. So the zero of these shifts is unsure by about that much, and those from the blank were mostly more negative than the measured ones. This layer's mean shift is negative from the blank and positive from the stack with no layer, so the calculation doesn't show which way it moves a threshold.", "threshold_shift_of_all_cells_V": {"mean": -0.239, "standard_error": 0.08, "cells": 127, "mean_from_the_stack_with_no_layer": 0.022}, "r2SCAN": {"vacuum_step_hafnia_less_silica_eV": -1.042, "slab_gap_eV": 2.718, "highest_filled_state_shares": {"Si": 0.0, "O": 0.95, "Hf": 0.05, "W": 0.0}, "lowest_empty_state_shares": {"Si": 0.01, "O": 0.39, "Hf": 0.07, "W": 0.53}, "threshold_shift_V": -0.559, "largest_force_left_eV_per_angstrom": 0.111, "dopants": {"W": {"effective_coordination_number": 4.62, "oxygen_bond_angstrom": 1.838, "share_of_its_oxygens_on_Si": 0.29, "share_of_its_oxygens_on_Hf": 0.5}}, "Si_O_Si_bridges": 42, "oxygens_on_one_Si": 12, "O_O_bonds": 0}, "structure_from_the_learned_potentials": {"cell_angstrom": [10.5, 10.5, 31.0], "elements": "Si Si Si Si O Si O O O O O O O O Si O Si O O O O Si Si O Si O Si Si O Si O Si O O Si O O Si Si O Si O O O Si O Si O O O O O O O O Si O O O Si O O O O O O Si O O O Si O O O O Hf Hf Hf O O Hf O Hf O Hf O O Hf O O Hf Hf O O Hf Hf O O Hf Hf O O O O Hf O O Hf O Hf O O Hf O O O O O O O Hf O O O O Hf Hf O O O O O Hf Hf O O O O O O O O Hf Hf O O W O O W O W O O O O O O O O O O O W O O W O O W O O O W O W", "tags": "10110101010010101001100110010000001010010001110011011111001011010101111012222222211112211112212111111122111221212121221211121121221112221212222211111111111111111111111111111111", "positions_angstrom": [[5.803, 2.217, 11.902], [0.029, 0.477, 6.333], [4.209, 5.834, 15.228], [1.289, 0.917, 9.883], [0.359, 4.674, 5.693], [9.871, 3.173, 10.675], [9.82, 3.483, 7.716], [6.338, 3.048, 13.15], [0.684, 6.24, 7.903], [5.948, 10.378, 9.303], [0.181, 1.954, 5.681], [3.672, 9.9, 7.985], [8.026, 7.643, 13.159], [10.15, 7.222, 5.704], [4.429, 4.031, 9.61], [7.643, 7.976, 5.782], [10.459, 5.738, 9.241], [6.54, 6.491, 7.58], [8.519, 3.264, 5.413], [4.949, 2.989, 10.747], [3.289, 6.32, 13.977], [5.299, 6.483, 8.592], [2.772, 0.63, 7.383], [3.16, 6.783, 11.403], [7.066, 10.412, 10.478], [7.267, 3.893, 7.635], [9.726, 9.904, 8.854], [2.136, 5.636, 10.938], [4.418, 3.445, 8.084], [9.18, 8.419, 6.209], [9.658, 9.838, 5.533], [4.358, 3.107, 6.514], [4.987, 6.878, 5.502], [2.139, 1.494, 8.611], [0.436, 4.429, 13.107], [1.559, 10.446, 6.541], [3.36, 8.823, 13.087], [0.732, 6.16, 6.273], [6.57, 6.749, 5.992], [5.119, 7.945, 9.233], [3.713, 6.039, 6.164], [9.44, 8.628, 7.828], [3.912, 6.239, 7.768], [1.722, 4.747, 12.23], [4.581, 9.469, 9.291], [0.843, 6.515, 10.38], [8.556, 4.02, 8.59], [9.779, 0.637, 7.777], [4.758, 1.077, 12.557], [6.122, 9.247, 14.152], [2.232, 6.563, 5.772], [0.002, 1.762, 10.335], [5.464, 5.295, 9.665], [6.754, 9.272, 11.571], [8.403, 3.232, 9.982], [6.582, 8.35, 12.851], [7.074, 5.351, 5.342], [8.817, 5.601, 8.913], [0.768, 3.299, 14.233], [9.993, 3.36, 6.104], [0.282, 4.25, 9.871], [2.194, 1.015, 11.206], [3.708, 4.437, 5.816], [0.683, 9.921, 9.584], [3.584, 1.677, 6.425], [10.33, 5.8, 13.716], [7.146, 3.866, 6.01], [2.951, 4.609, 9.973], [3.804, 9.685, 10.673], [8.531, 10.1, 9.893], [3.815, 7.287, 12.768], [5.812, 2.971, 5.78], [0.638, 2.443, 21.336], [0.742, 6.579, 25.605], [7.746, 6.578, 25.598], [4.246, 10.46, 24.128], [5.995, 2.624, 25.228], [7.745, 10.462, 24.129], [5.995, 4.095, 23.836], [9.497, 6.623, 23.643], [9.494, 2.624, 25.235], [10.36, 7.869, 20.49], [2.875, 9.881, 17.905], [7.802, 5.307, 14.382], [9.916, 9.347, 16.462], [5.996, 6.622, 23.642], [9.496, 4.095, 23.844], [6.696, 3.687, 15.006], [6.107, 4.337, 20.28], [8.902, 8.362, 17.963], [5.898, 10.362, 21.043], [7.746, 5.209, 24.125], [7.741, 3.772, 25.656], [0.811, 5.416, 22.062], [0.745, 5.211, 24.131], [9.576, 6.412, 21.517], [4.193, 0.372, 22.026], [6.169, 7.699, 17.558], [8.024, 4.021, 20.009], [2.296, 1.061, 21.519], [8.713, 0.479, 17.047], [7.991, 2.636, 21.388], [2.492, 1.375, 23.646], [2.494, 9.348, 23.844], [9.448, 1.245, 21.538], [0.705, 0.028, 22.058], [5.144, 1.856, 19.999], [0.743, 10.462, 24.131], [5.997, 1.372, 23.645], [6.061, 6.644, 21.406], [2.491, 6.626, 23.647], [3.221, 3.016, 21.036], [4.245, 5.21, 24.127], [1.869, 2.94, 18.895], [4.247, 6.576, 25.601], [3.441, 5.991, 16.688], [9.494, 9.346, 23.839], [4.246, 3.769, 25.654], [9.568, 0.26, 19.864], [5.996, 9.344, 23.838], [5.234, 3.318, 21.623], [7.716, 10.466, 21.926], [7.853, 7.706, 21.124], [0.744, 1.329, 25.606], [9.708, 0.955, 12.92], [8.877, 8.941, 19.857], [2.495, 2.624, 25.231], [6.834, 0.013, 19.187], [7.744, 9.02, 25.656], [0.742, 9.022, 25.656], [3.242, 8.005, 18.598], [9.911, 4.773, 20.126], [1.287, 4.162, 20.582], [2.494, 7.874, 25.232], [4.246, 9.019, 25.655], [0.745, 3.772, 25.658], [2.746, 0.406, 19.662], [7.745, 1.329, 25.605], [4.564, 5.165, 22.042], [4.244, 1.327, 25.6], [2.495, 4.096, 23.842], [9.494, 1.375, 23.649], [5.995, 7.872, 25.228], [9.494, 7.873, 25.229], [9.248, 6.147, 16.372], [6.338, 10.228, 16.691], [10.081, 1.818, 14.343], [4.024, 9.136, 16.302], [2.284, 5.618, 19.448], [3.64, 6.254, 18.524], [5.052, 6.369, 19.555], [7.684, 6.558, 17.352], [9.79, 3.669, 12.213], [7.966, 6.031, 19.045], [7.779, 5.359, 21.941], [6.419, 2.256, 16.557], [8.582, 2.571, 14.936], [6.98, 1.338, 11.226], [3.72, 1.3, 17.495], [5.387, 8.503, 21.1], [0.099, 0.592, 15.511], [7.723, 7.893, 15.732], [4.207, 4.028, 18.366], [3.259, 0.07, 12.396], [5.427, 7.257, 12.571], [2.296, 0.63, 13.711], [8.937, 6.749, 14.534], [6.872, 5.104, 16.769], [4.83, 4.384, 15.064], [5.741, 8.716, 15.935], [1.093, 9.468, 17.407], [5.328, 6.991, 15.252], [8.007, 2.587, 18.613], [7.267, 1.164, 17.736], [10.155, 8.167, 14.899], [3.612, 2.45, 18.886]]}, "structure_after_r2SCAN": {"cell_angstrom": [10.5, 10.5, 31.0], "elements": "Si Si Si Si O Si O O O O O O O O Si O Si O O O O Si Si O Si O Si Si O Si O Si O O Si O O Si Si O Si O O O Si O Si O O O O O O O O Si O O O Si O O O O O O Si O O O Si O O O O Hf Hf Hf O O Hf O Hf O Hf O O Hf O O Hf Hf O O Hf Hf O O Hf Hf O O O O Hf O O Hf O Hf O O Hf O O O O O O O Hf O O O O Hf Hf O O O O O Hf Hf O O O O O O O O Hf Hf O O W O O W O W O O O O O O O O O O O W O O W O O W O O O W O W", "tags": "10110101010010101001100110010000001010010001110011011111001011010101111012222222211112211112212111111122111221212121221211121121221112221212222211111111111111111111111111111111", "positions_angstrom": [[5.775, 2.17, 11.942], [0.029, 0.477, 6.333], [4.326, 5.775, 15.406], [1.298, 0.902, 9.879], [0.359, 4.674, 5.693], [9.87, 3.148, 10.652], [9.82, 3.483, 7.716], [6.28, 2.993, 13.206], [0.684, 6.24, 7.903], [5.9, 10.336, 9.444], [0.181, 1.954, 5.681], [3.672, 9.9, 7.985], [8.162, 7.512, 13.263], [10.15, 7.222, 5.704], [4.459, 4.016, 9.617], [7.643, 7.976, 5.782], [10.477, 5.729, 9.25], [6.54, 6.491, 7.58], [8.519, 3.264, 5.413], [4.982, 2.956, 10.746], [3.403, 6.272, 14.146], [5.299, 6.483, 8.592], [2.772, 0.63, 7.383], [3.195, 6.713, 11.567], [7.077, 10.339, 10.568], [7.267, 3.893, 7.635], [9.726, 9.904, 8.854], [2.179, 5.604, 10.997], [4.418, 3.445, 8.084], [9.18, 8.419, 6.209], [9.658, 9.838, 5.533], [4.358, 3.107, 6.514], [4.987, 6.878, 5.502], [2.139, 1.494, 8.611], [0.497, 4.256, 13.123], [1.559, 10.446, 6.541], [3.534, 8.784, 13.165], [0.732, 6.16, 6.273], [6.57, 6.749, 5.992], [5.1, 7.928, 9.25], [3.713, 6.039, 6.164], [9.44, 8.628, 7.828], [3.912, 6.239, 7.768], [1.755, 4.645, 12.236], [4.541, 9.439, 9.318], [0.894, 6.477, 10.399], [8.556, 4.02, 8.59], [9.779, 0.637, 7.777], [4.682, 1.048, 12.577], [6.306, 9.126, 14.271], [2.232, 6.563, 5.772], [0.012, 1.753, 10.286], [5.487, 5.284, 9.655], [6.864, 9.164, 11.66], [8.397, 3.216, 9.976], [6.715, 8.234, 12.952], [7.074, 5.351, 5.342], [8.817, 5.601, 8.913], [0.824, 3.04, 14.15], [9.993, 3.36, 6.104], [0.276, 4.237, 9.864], [2.228, 0.986, 11.179], [3.708, 4.437, 5.816], [0.683, 9.908, 9.579], [3.584, 1.677, 6.425], [10.424, 5.597, 13.82], [7.146, 3.866, 6.01], [2.991, 4.612, 9.994], [3.703, 9.576, 10.685], [8.514, 10.085, 9.882], [3.919, 7.211, 12.906], [5.812, 2.971, 5.78], [0.816, 2.322, 21.543], [0.934, 6.515, 25.893], [7.937, 6.515, 25.886], [4.436, 10.396, 24.416], [6.186, 2.561, 25.516], [7.936, 10.398, 24.417], [6.186, 4.031, 24.123], [9.688, 6.56, 23.93], [9.685, 2.56, 25.523], [10.636, 7.707, 20.718], [3.111, 9.843, 18.14], [7.884, 5.162, 14.486], [10.152, 9.241, 16.606], [6.187, 6.559, 23.93], [9.687, 4.032, 24.132], [6.768, 3.566, 15.067], [6.349, 4.35, 20.626], [9.181, 8.187, 18.07], [6.099, 10.293, 21.268], [7.937, 5.146, 24.413], [7.932, 3.708, 25.943], [1.015, 5.299, 22.344], [0.936, 5.148, 24.419], [9.796, 6.31, 21.815], [4.401, 0.259, 22.294], [6.375, 7.597, 17.709], [8.234, 3.926, 20.236], [2.509, 0.974, 21.799], [9.114, 0.453, 17.41], [8.237, 2.542, 21.602], [2.683, 1.312, 23.933], [2.685, 9.284, 24.132], [9.641, 1.098, 21.806], [0.915, -0.055, 22.338], [5.362, 1.859, 20.331], [0.934, 10.398, 24.419], [6.188, 1.308, 23.933], [6.262, 6.537, 21.656], [2.682, 6.562, 23.935], [3.404, 2.94, 21.325], [4.436, 5.147, 24.414], [2.093, 2.864, 19.158], [4.438, 6.513, 25.889], [3.62, 5.884, 16.905], [9.685, 9.283, 24.127], [4.437, 3.706, 25.941], [9.711, 0.065, 20.156], [6.187, 9.28, 24.126], [5.443, 3.279, 21.929], [7.863, 10.409, 22.224], [8.087, 7.564, 21.24], [0.935, 1.266, 25.894], [9.701, 0.8, 12.686], [9.174, 8.708, 19.986], [2.686, 2.56, 25.519], [6.92, 0.013, 19.321], [7.934, 8.957, 25.944], [0.933, 8.958, 25.944], [3.373, 7.933, 18.766], [10.098, 4.701, 20.406], [1.472, 4.064, 20.852], [2.685, 7.811, 25.52], [4.437, 8.955, 25.943], [0.936, 3.708, 25.946], [2.974, 0.334, 19.924], [7.936, 1.265, 25.892], [4.741, 5.103, 22.326], [4.435, 1.264, 25.888], [2.686, 4.033, 24.13], [9.685, 1.311, 23.936], [6.186, 7.809, 25.516], [9.685, 7.809, 25.516], [9.344, 5.904, 16.464], [6.825, 10.085, 16.746], [10.086, 1.583, 14.151], [4.348, 9.196, 16.577], [2.457, 5.541, 19.684], [3.808, 6.179, 18.752], [5.206, 6.324, 19.8], [7.829, 6.37, 17.47], [9.815, 3.583, 12.205], [8.15, 5.839, 19.146], [7.994, 5.304, 22.246], [6.715, 2.134, 16.656], [8.602, 2.358, 14.735], [6.966, 1.262, 11.328], [4.004, 1.254, 17.796], [5.652, 8.423, 21.347], [-0.069, 0.259, 15.283], [7.866, 7.684, 15.84], [4.418, 3.99, 18.685], [3.23, -0.021, 12.392], [5.534, 7.154, 12.687], [2.131, 0.475, 13.633], [9.065, 6.592, 14.643], [6.934, 4.974, 16.887], [4.927, 4.318, 15.192], [5.997, 8.633, 16.084], [1.352, 9.57, 17.457], [5.421, 6.951, 15.415], [8.158, 2.533, 18.816], [7.546, 1.076, 17.895], [10.325, 7.912, 15.119], [3.838, 2.398, 19.189]]}, "run_times": ["melt and quench of 2 cells with the learned potential PET-MAD, 64 runs (176 atoms): 2,266 to 5,828 s each on 4 vCPUs (AMD EPYC, Intel Xeon).", "r²SCAN relaxation, 126 runs (176 atoms): 113 to 816 s each on 16 vCPUs (AMD EPYC, Intel Xeon).", "HSE06 single point, 4 runs (176 atoms): 574 to 992 s each on 16 vCPUs (AMD EPYC, Intel Xeon).", "r²SCAN relaxation (176 atoms): 554 s on 16 vCPUs (AMD EPYC)."]}